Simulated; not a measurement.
{"formula": "GdYBr6", "space_group": "C2", "property": "Bader charges", "method": {"name": "r²SCAN+rVV10, with Bader's analysis of the density", "program": "our DFT code", "known_error": "In our tests on over 100 crystals, our DFT code's and VASP's mean charges of an element differed by 0.01 e in the median, and by about 0.3 e at most, in perchlorates, where our DFT code's match a calculation with all the electrons."}, "notes": ["A Bader charge is not an oxidation state: in a salt it's usually smaller, and in an alloy it also counts how the atoms share the space.", "Our own script averages the atoms' charges, and gives any maximum of the density on a bond between two like atoms of a non-metal or metalloid to those atoms.", "The remaining notes are on the crystal's structure and ground state.", "The gap of a halide in r²SCAN+rVV10 is typically 25 to 35% too narrow, by our tests.", "r²SCAN+rVV10 can choose the wrong magnetic order, or give one to a crystal that really has none."], "caution": "The crystal's structure or ground state is in some doubt; see the notes after the results.", "values": {"mean_charges_e": {"Gd": 2.0, "Y": 2.09, "Br": -0.68}, "mean_basin_volumes_Å3": {"Gd": 16.9, "Y": 14.6, "Br": 40.5}}, "structure": {"cell": {"a": 7.129, "b": 12.315, "c": 6.783, "beta": 110.45}, "sites": [["Gd", "2a", 0, 0, 0], ["Y", "2a", 0, 0.6672, 0], ["Br", "4c", 0.2413, 0.6605, 0.7522], ["Br", "4c", 0.2306, 0.832, 0.2548], ["Br", "4c", 0.2457, 0.0086, 0.7515]], "relaxed_in": "r²SCAN+rVV10", "starting_structure": "a calculated one from the Open Quantum Materials Database"}, "ground_state": {"method": "r²SCAN+rVV10", "program": "our DFT code", "energy_above_hull_meV_per_atom": 14, "magnetic_order": "ferromagnetic", "kind_of_order_is_decided_in_this_method": false}, "notes_on_the_results": {"notes": ["The remaining notes are on the crystal's structure and ground state.", "The magnetic order is undecided, since the lowest states are too close to rank with confidence.", "The gap depends on the order: in r²SCAN+rVV10 and on the same k-points, another state, with opposed spins and no net moment, has a gap that is 0.05 eV wider."]}, "run_times": {"this_property": ["Our DFT code, r²SCAN+rVV10 single point with Bader charges (8 atoms, 160 k-points, spin-polarised): 47 s on 16 vCPUs (Intel Xeon)."]}}